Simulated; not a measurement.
{"formula": "ZrTiZn2", "space_group": "P4/mmm", "property": "Bader charges", "method": {"name": "r²SCAN, with Bader's analysis of the density", "program": "our DFT code", "known_error": "In our tests on over 100 crystals, our DFT code's and VASP's mean charges of an element differed by 0.01 e in the median, and by about 0.3 e at most, in perchlorates, where our DFT code's match a calculation with all the electrons."}, "notes": ["A Bader charge is not an oxidation state: in a salt it's usually smaller, and in an alloy it also counts how the atoms share the space.", "Our own script averages the atoms' charges, and gives any maximum of the density on a bond between two like atoms of a non-metal or metalloid to those atoms.", "Electrons between the atoms, as in an electride, count as an atom's unless the density has a maximum there."], "caution": "The crystal's structure or ground state is in some doubt; see the notes after the results.", "structure": {"cell": {"a": 3.214, "c": 6.481}, "sites": [["Zr", "1a", 0, 0, 0], ["Ti", "1b", 0, 0, 0.5], ["Zn", "2h", 0.5, 0.5, 0.2748]], "relaxed_in": "r²SCAN", "starting_structure": "a calculated one from the Alexandria database"}, "values": {"mean_charges_e": {"Zr": 1.06, "Ti": 1.1, "Zn": -1.08}, "mean_basin_volumes_Å3": {"Zr": 16.8, "Ti": 12.2, "Zn": 19.0}}, "ground_state": {"method": "r²SCAN", "program": "our DFT code", "energy_above_hull_meV_per_atom": 19, "magnetic_order": "none"}, "notes_on_the_results": {"notes": ["The remaining notes are on the crystal's structure and ground state.", "Learned potentials relaxed some other structures of this formula and put them higher, and DFT didn't calculate them, so one may still be lower."]}, "run_times": {"this_property": ["Our DFT code, r²SCAN single point with Bader charges (4 atoms, 3,150 k-points): 20 s on 4 vCPUs (AMD EPYC)."]}}